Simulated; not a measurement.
{"material": "amorphous In₅₂Sn₃₂W₁₆ oxide", "family": "amorphous oxide semiconductors", "design": {"base": "In", "second": "W", "second_percent": 16, "third": "Sn", "third_percent": 32, "fourth": null, "fourth_percent": 0}, "nominal_atomic_percent": {"In": 17.93, "O": 65.52, "Sn": 11.03, "W": 5.52}, "method": "One cell of this glass, which learned potentials quenched from the melt and DFT then relaxed. One cell's values scatter about the glass's. Springs kept the hot anions from pairing. So fast a quench leaves more disorder than a real glass has, and the composition may really crystallise or unmix. VASP then calculated the cells in r²SCAN+rVV10 at one k-point, without spin. A cell counts as relaxed if no force is over 0.15 eV/Å. A learned potential proposes how the ions follow a strain or a field, and directions in which it slides are pinned. That can leave one cell's modulus a fifth too high. The moduli are Voigt's averages, an upper bound. Neighbours are counted within 1.32 times the cation's usual distance to its three nearest anions, and their means are over the cations. The mean bond length averages each kind of bond's median. The formation energy is from the elements' crystals and molecules, whose runs had their own cutoff and k-meshes, with no correction. The electrons' responses are plain r²SCAN's. ε∞ is from our DFT code, by perturbation theory on a 3×3×3 mesh, with the cells as VASP had relaxed them. The ions' part of κ is VASP's, with Born charges from a finite field at one k-point. The spectrum is VASP's, of independent electrons on a 3×3×3 mesh, with the empty bands raised by HSE06's shift. Tauc's line is fitted where α is 30,000 to 200,000 per cm, and no gap is given where it ends well below the cells' lowest transitions. The index is at 633 nm, from our DFT code's ε∞, with that spectrum's dispersion.", "check_against_measurements": {"summary": "Against measurements on dense films and bulk glasses of oxides and oxynitrides, this method's mean error, and its root-mean-square error in a change, were: density 1% low and 5% (45 cases); Young's modulus 18% low and 21% (29 cases); index 1% high and 3% (34 cases); dielectric constant κ 3% low and 37% (76 cases); Tauc gap 13% low and 23% (31 cases, and 1 with no value). Over amorphous materials of all sorts, they were 1% high and 2% for 50 bond lengths, and 1% high and 13% for 53 coordination numbers. No formation energy or thermal conductivity was compared. Those cases had ε∞ from VASP's finite field at one k-point, so the index and κ with our DFT code's ε∞ haven't been compared with measurements.", "properties": {"density": {"bar": "met", "least_change_taken_as_resolved": "12%"}, "Young's modulus": {"bar": "missed, with an error in a change of 21% (23% among films), against a bar of 11% and 64% for predicting no change", "least_change_taken_as_resolved": "26%"}, "refractive index": {"bar": "missed, with an error in a change of 4.1% among films, against a bar of 3.5% and 19% for predicting no change", "least_change_taken_as_resolved": "7%"}, "dielectric constant κ": {"bar": "missed, with an error in a change of 37% (45% among films), against a bar of 15% and 90% for predicting no change", "least_change_taken_as_resolved": "57%"}, "mean bond length": {"bar": "missed, with an error in a change of 2.7% among films, against a bar of 2% and 22% for predicting no change", "least_change_taken_as_resolved": "4%"}, "mean coordination number": {"bar": "missed, with an error in a change of 13% (15% among films), against a bar of 10% and 69% for predicting no change", "least_change_taken_as_resolved": "17%"}}}, "atoms_in_the_cell": {"In": 18, "O": 64, "Sn": 11, "W": 5}, "density_g_per_cm3": 6.826, "youngs_modulus_gpa": 103.449, "mean_coordination": 5.647, "mean_bond_length_angstrom": 2.074, "formation_energy_ev_per_atom": -1.862, "static_dielectric_constant": 16.745, "refractive_index": 2.146, "tauc_gap_ev": 3.188, "bulk_modulus_gpa": 97.67, "shear_modulus_gpa": 39.082, "electronic_dielectric_constant": 4.377, "hse06_gap_between_levels_at_gamma_ev": 2.651, "failures": [], "structure_from_the_learned_potential": {"cubic_cell_side_angstrom": 10.916, "positions_angstrom": {"In": [[7.585, 6.759, 0.868], [7.128, 0.04, 6.509], [1.485, 8.674, 6.843], [1.573, 1.07, 7.523], [7.686, 5.43, 8.158], [2.624, 8.854, 0.299], [8.076, 5.286, 3.997], [7.213, 3.297, 1.142], [7.111, 10.808, 0.847], [1.52, 10.12, 3.164], [1.84, 1.035, 10.827], [0.034, 5.387, 7.31], [10.086, 9.222, 0.942], [7.62, 8.62, 9.001], [3.69, 3.514, 2.275], [10.861, 3.852, 2.417], [9.574, 2.891, 5.948], [6.163, 1.996, 3.93]], "O": [[9.28, 3.672, 0.937], [0.068, 0.655, 3.596], [2.316, 6.85, 4.201], [6.822, 3.964, 4.881], [5.464, 2.605, 2.075], [7.879, 1.086, 8.2], [5.315, 1.186, 8.801], [7.397, 1.613, 10.684], [3.289, 0.422, 3.622], [6.22, 9.724, 10.221], [6.047, 3.646, 10.235], [0.577, 3.975, 5.852], [0.755, 8.027, 10.763], [1.848, 3.484, 3.254], [2.886, 2.76, 0.541], [3.295, 4.708, 6.474], [8.496, 7.327, 7.5], [8.277, 7.361, 4.104], [8.816, 9.999, 4.207], [10.462, 1.472, 7.152], [0.898, 5.96, 1.915], [3.424, 10.509, 7.281], [3.886, 5.678, 2.166], [5.558, 7.813, 2.654], [5.971, 6.143, 7.049], [3.923, 4.824, 9.005], [5.935, 9.301, 7.676], [6.235, 3.47, 7.521], [2.078, 5.99, 10.314], [4.315, 3.36, 4.457], [7.861, 8.761, 1.476], [6.322, 10.71, 2.816], [3.475, 7.69, 6.976], [3.453, 10.636, 10.563], [4.899, 6.477, 4.74], [3.776, 8.214, 9.593], [1.854, 9.956, 5.269], [1.163, 10.388, 1.08], [2.996, 8.487, 2.316], [9.046, 4.826, 6.578], [0.681, 3.829, 8.623], [0.714, 4.121, 0.306], [2.518, 1.958, 9.069], [5.353, 0.773, 5.54], [9.198, 0.099, 1.746], [0.052, 8.665, 2.834], [10.812, 7.65, 5.596], [9.788, 2.716, 3.868], [9.679, 7.005, 0.929], [2.613, 1.616, 5.854], [7.165, 5.224, 2.106], [9.139, 9.75, 9.979], [8.852, 9.867, 7.13], [10.118, 5.349, 3.746], [10.662, 1.415, 10.019], [8.11, 1.357, 5.17], [1.24, 6.907, 7.925], [7.185, 6.716, 9.8], [10.139, 5.63, 9.708], [4.349, 9.189, 4.917], [0.71, 10.167, 8.189], [8.392, 3.563, 8.995], [6.868, 8.952, 5.421], [7.858, 1.904, 2.65]], "Sn": [[5.304, 7.895, 6.251], [3.147, 6.574, 8.602], [8.917, 8.334, 5.809], [7.097, 8.967, 3.354], [10.097, 3.388, 10.019], [0.365, 6.936, 3.674], [5.22, 4.543, 5.99], [9.768, 0.172, 8.572], [4.612, 10.14, 9.026], [2.398, 3.852, 9.82], [2.363, 3.496, 5.194]], "W": [[6.607, 2.417, 9.049], [3.932, 7.082, 3.209], [0.309, 6.231, 0.148], [3.664, 10.852, 5.31], [9.2, 0.826, 3.466]]}}, "structure_relaxed_by_dft": {"cubic_cell_side_angstrom": 10.894, "positions_angstrom": {"In": [[7.52, 6.762, 0.906], [7.103, 0.038, 6.508], [1.47, 8.659, 6.833], [1.561, 1.092, 7.519], [7.672, 5.43, 8.153], [2.612, 8.823, 0.298], [8.078, 5.26, 4.048], [7.197, 3.306, 1.143], [7.112, 10.802, 0.855], [1.524, 10.1, 3.159], [1.847, 1.039, 10.822], [0.013, 5.395, 7.292], [10.071, 9.207, 0.944], [7.61, 8.595, 9.003], [3.682, 3.503, 2.287], [10.83, 3.833, 2.397], [9.537, 2.887, 5.947], [6.152, 1.976, 3.919]], "O": [[9.262, 3.664, 0.906], [0.081, 0.657, 3.601], [2.323, 6.801, 4.205], [6.791, 3.93, 4.87], [5.451, 2.591, 2.065], [7.867, 1.076, 8.193], [5.308, 1.166, 8.798], [7.395, 1.621, 10.664], [3.274, 0.436, 3.621], [6.214, 9.695, 10.224], [6.056, 3.656, 10.205], [0.553, 3.985, 5.834], [0.742, 8.016, 10.735], [1.83, 3.492, 3.247], [2.889, 2.763, 0.551], [3.274, 4.721, 6.475], [8.486, 7.318, 7.486], [8.255, 7.337, 4.111], [8.81, 9.973, 4.199], [10.435, 1.468, 7.137], [0.898, 5.95, 1.889], [3.429, 10.497, 7.264], [3.88, 5.671, 2.145], [5.576, 7.778, 2.629], [5.954, 6.132, 7.047], [3.938, 4.809, 8.997], [5.933, 9.281, 7.672], [6.184, 3.437, 7.488], [2.064, 5.985, 10.274], [4.287, 3.362, 4.451], [7.86, 8.756, 1.49], [6.301, 10.7, 2.826], [3.468, 7.69, 6.963], [3.443, 10.609, 10.548], [4.898, 6.461, 4.732], [3.776, 8.183, 9.577], [1.836, 9.947, 5.267], [1.162, 10.368, 1.081], [3.001, 8.478, 2.322], [8.995, 4.841, 6.522], [0.696, 3.807, 8.571], [0.71, 4.109, 0.282], [2.532, 1.951, 9.061], [5.337, 0.774, 5.538], [9.196, 0.103, 1.739], [0.061, 8.637, 2.831], [10.796, 7.63, 5.584], [9.757, 2.724, 3.865], [9.638, 6.988, 0.878], [2.6, 1.633, 5.848], [7.18, 5.204, 2.138], [9.125, 9.729, 9.963], [8.849, 9.857, 7.106], [10.103, 5.337, 3.72], [10.647, 1.406, 9.993], [8.096, 1.345, 5.168], [1.236, 6.897, 7.909], [7.17, 6.695, 9.801], [10.115, 5.596, 9.639], [4.336, 9.169, 4.899], [0.719, 10.149, 8.184], [8.383, 3.546, 8.92], [6.852, 8.937, 5.415], [7.85, 1.903, 2.637]], "Sn": [[5.293, 7.886, 6.24], [3.146, 6.548, 8.568], [8.908, 8.327, 5.793], [7.081, 8.957, 3.357], [10.08, 3.372, 9.966], [0.382, 6.909, 3.666], [5.198, 4.533, 5.977], [9.757, 0.159, 8.556], [4.611, 10.107, 9.026], [2.398, 3.845, 9.797], [2.339, 3.509, 5.188]], "W": [[6.603, 2.409, 9.018], [3.932, 7.069, 3.201], [0.288, 6.214, 0.131], [3.645, 10.84, 5.316], [9.192, 0.829, 3.466]]}}, "run_times": ["r²SCAN response to a field in our DFT code, 4 runs (98 to 102 atoms): 33 to 45 s each on one H100."]}